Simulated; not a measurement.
{"formula": "Rb3TlTh2Se6", "space_group": "C2/m", "property": "Bader charges", "method": {"name": "r²SCAN+rVV10, with Bader's analysis of the density", "program": "our DFT code", "known_error": "In our tests on over 100 crystals, our DFT code's and VASP's mean charges of an element differed by 0.01 e in the median, and by about 0.3 e at most, in perchlorates, where our DFT code's match a calculation with all the electrons."}, "notes": ["Sites are numbered by element in the order of the structure's list, and are given only where an element's atoms differ by 0.05 e or more.", "A Bader charge is not an oxidation state: in a salt it's usually smaller, and in an alloy it also counts how the atoms share the space.", "Our own script averages the atoms' charges, and gives any maximum of the density on a bond between two like atoms of a non-metal or metalloid to those atoms.", "The values leave out spin–orbit coupling.", "The remaining notes are on the crystal's structure and ground state.", "The gap in r²SCAN+rVV10 is typically 20 to 30% too narrow, by our tests."], "structure": {"cell": {"a": 20.11, "b": 4.393, "c": 9.498, "beta": 105.13}, "sites": [["Rb", "2a", 0, 0, 0], ["Rb", "4i", 0.3481, 0, 0.6643], ["Tl", "2c", 0, 0, 0.5], ["Th", "4i", 0.3339, 0, 0.1697], ["Se", "4i", 0.1741, 0, 0.6325], ["Se", "4i", 0.1783, 0, 0.0524], ["Se", "4i", 0.4753, 0, 0.2418]], "relaxed_in": "r²SCAN+rVV10", "starting_structure": "a calculated one from the Alexandria database"}, "values": {"mean_charges_e": {"Rb": 0.8, "Tl": 0.51, "Th": 2.23, "Se": -1.23}, "charges_of_unlike_sites_e": {"Se1": -1.24, "Se2": -1.27, "Se3": -1.16}, "mean_basin_volumes_Å3": {"Rb": 29.3, "Tl": 32.3, "Th": 22.8, "Se": 39.8}}, "ground_state": {"method": "r²SCAN+rVV10", "program": "our DFT code", "energy_above_hull_meV_per_atom": 24, "magnetic_order": "none"}, "run_times": {"this_property": ["Our DFT code, r²SCAN+rVV10 single point with Bader charges (12 atoms, 108 k-points): 20 s on 16 vCPUs (Intel Xeon)."]}}